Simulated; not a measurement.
{"formula": "SnO2", "space_group": "P4_2/mnm", "property": "elastic stiffness", "method": {"name": "r²SCAN, from the stresses under strains of about 1% with the atoms relaxed, at 0 K", "program": "dft", "known_error": "In our tests of r²SCAN on semiconductors and insulators without moments, the bulk modulus was typically 6% from the measured one (167 crystals), and the shear modulus 4%, mostly too high (57)."}, "notes": ["The constants are the independent ones, in Voigt's notation, with x along a and y in the plane of a and b.", "The first three moduli are a polycrystal's, as Hill's means of Reuss's and Voigt's bounds, and they give the sound speeds and the Debye temperature. The hydrostatic bulk modulus is a single crystal's, in the limit of zero pressure. The minimum conductivity is Cahill's estimate of what vibrations alone would carry in the same solid fully disordered, at high temperature, and isn't the crystal's.", "An elastically stable crystal can still have unstable vibrations.", "The values leave out spin–orbit coupling.", "The remaining notes are on the crystal's structure and ground state.", "The gap of an oxide of Zn, Cd, In or tetravalent Sn in r²SCAN is often half the real one."], "values": {"bulk_modulus_GPa": 207, "shear_modulus_GPa": 98.4, "young_modulus_GPa": 255, "poisson_ratio": 0.3, "elastically_stable": true, "elastic_constants_GPa": {"C11": 254, "C12": 174, "C13": 152, "C33": 438, "C44": 99.5, "C66": 205}, "density_g_per_cm3": 6.9, "hydrostatic_bulk_modulus_GPa": 203, "bulk_modulus_bounds_GPa": [203, 212], "shear_modulus_bounds_GPa": [84.9, 112], "universal_anisotropy_index": 1.6, "bulk_over_shear_modulus": 2.11, "young_moduli_along_x_y_z_GPa": [128, 128, 330], "linear_compressibilities_along_x_y_z_per_TPa": [2.02, 2.02, 0.88], "longitudinal_sound_speed_km_per_s": 7.0, "transverse_sound_speed_km_per_s": 3.78, "mean_sound_speed_km_per_s": 4.22, "debye_temperature_K": 547, "minimum_lattice_thermal_conductivity_W_per_m_K": 1.5}, "measured": ["The measured bulk modulus is 203 GPa, at a pressure of 0.1 GPa (quoted by Casali et al., Journal of Physics: Condensed Matter, 2013).", "The measured isotropic shear modulus is 101 GPa (quoted by Casali et al., Journal of Physics: Condensed Matter, 2013).", "The measured isotropic Young's modulus is 262 GPa (quoted by Casali et al., Journal of Physics: Condensed Matter, 2013).", "The measured isotropic Poisson's ratio is 0.29 (quoted by Casali et al., Journal of Physics: Condensed Matter, 2013).", "The measured hardness is 12.8 GPa, a mean Vickers hardness, under 0.98 N, by microindentation, on polished sections of the mineral (Young, thesis, 1961).", "The measured longitudinal speed of sound is 7.05 km/s (quoted by Casali et al., Journal of Physics: Condensed Matter, 2013).", "The measured transverse speed of sound is 3.81 km/s (quoted by Casali et al., Journal of Physics: Condensed Matter, 2013).", "The measured Debye temperature is 555 K, from the elastic constants (quoted by Casali et al., Journal of Physics: Condensed Matter, 2013).", "The measured elastic constants are C₁₁ = 262 GPa, C₁₂ = 177 GPa, C₁₃ = 156 GPa, C₃₃ = 449 GPa, C₄₄ = 103 GPa and C₆₆ = 207 GPa (quoted by Casali et al., Journal of Physics: Condensed Matter, 2013).", "Crystals usually soften as they warm, so a modulus that is measured at room temperature tends to lie below the true one at 0 K.", "A hardness depends on the load, and on the sample's defects and grain size.", "Measured: C11 261.7 GPa (single crystal).", "Measured: C11 261.7 GPa (cassiterite (rutile structure), 298 K).", "Measured: C12 177.2 GPa (single crystal).", "Measured: C12 177.2 GPa (cassiterite (rutile structure), 298 K).", "Measured: C13 155.5 GPa (cassiterite (rutile structure), 298 K).", "Measured: C33 449.6 GPa (single crystal).", "Measured: C33 449.6 GPa (cassiterite (rutile structure), 298 K).", "Measured: C44 103.1 GPa (cassiterite (rutile structure), 298 K).", "Measured: C66 207.4 GPa (cassiterite (rutile structure), 298 K).", "Measured: C66 207.4 GPa (single crystal).", "Measured: Debye temperature 570 K.", "Measured: Debye temperature 554.8 K (rutile, 298 K, from elastic constants, Hill average of measured single-crystal constants).", "Measured: Debye temperature 563 K (rutile).", "Measured: Poisson's ratio 0.291 (polycrystal, 293 K).", "Measured: Young's modulus 263 GPa (298 K).", "Measured: bulk modulus 212.3 GPa (adiabatic).", "Measured: bulk modulus 212.3 GPa (single crystal, 298 K, ultrasonic pulse superposition).", "Measured: bulk modulus 218 GPa (rutile, K' assumed 7).", "Measured: density 7 g/cm³ (288 to 298 K).", "Measured: density 6.95 g/cm³ (298 K).", "Measured: longitudinal speed of sound 6.95 km/s (cassiterite).", "Measured: longitudinal speed of sound 7.062 km/s (rutile, 298 K, Hill average from single-crystal constants, ultrasonic pulse).", "Measured: longitudinal speed of sound 6.91 km/s (polycrystal, ultrasonic).", "Measured: mean speed of sound 4.184 km/s (polycrystal, ultrasonic).", "Measured: mean speed of sound 4.252 km/s (single crystal, Voigt-Reuss-Hill average of ultrasonic elastic constants).", "Measured: shear modulus 101.8 GPa (rutile).", "Measured: shear modulus 101.67 GPa (rutile, 298 K, Hill average from single-crystal constants, ultrasonic pulse).", "Measured: shear modulus 98 GPa (polycrystal, 293 K).", "Measured: transverse speed of sound 3.809 km/s (single crystal, Voigt-Reuss-Hill average of ultrasonic elastic constants).", "Measured: transverse speed of sound 3.818 km/s (rutile, 298 K, Hill average from single-crystal constants, ultrasonic pulse).", "Measured: transverse speed of sound 3.4 km/s (cassiterite, mean value for mineral)."], "structure": {"cell": {"a": 4.76, "c": 3.201}, "sites": [["Sn", "2a", 0, 0, 0], ["O", "4f", 0.3059, 0.3059, 0]], "relaxed_in": "r²SCAN", "starting_structure": "a calculated one from the Materials Project"}, "ground_state": {"method": "r²SCAN", "program": "dft", "energy_above_hull_meV_per_atom": 0, "magnetic_order": "none"}, "notes_on_the_results": {"notes": ["The remaining notes are on the crystal's structure and ground state.", "The crystal's relaxation began in space group Pnnm with 6 atoms in the primitive cell, and ended within 0.03 Å of the higher symmetry of space group P4_2/mnm."]}, "run_times": {"this_property": ["r²SCAN relaxation in a fixed cell for the elastic constants, 6 runs (6 atoms, 250 k-points): from 14 s (4 steps) to 18 s (3 steps) on 4 vCPUs, summing to 93 s."]}}